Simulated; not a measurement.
{"formula": "SmCo2In", "space_group": "Pmma", "property": "surface energy and work function", "of": {"face": "(1 0 1)", "terminations": ["Sm, with Co at 0.18 Å beneath it as cut", "Co, with In at 0.33 Å beneath it as cut"]}, "method": {"name": "r²SCAN on a slab", "program": "our DFT code", "known_error": "In our r²SCAN tests on four faces of Fe and Ni, work functions were 0.25 to 1.0 eV too low, and Fe's mean surface energy matched measurement; other magnets' are untested."}, "notes": ["The slab was started in the crystal's magnetic order, and no other was tried at the face.", "The surface stress is rough: in our test on one face of a metal, it went from 0.8 to 1.9 N/m with the mesh and the thickness.", "The moments are sizes, for each element's outermost atoms, however deep those lie. Each is within a sphere whose radius is about 0.4 of its atom's shortest bond, so a change in that bond at the face changes the value by that alone.", "The cut breaks 16.7 Sm–In (3.25 to 3.34 Å), 13.9 Sm–Co (2.75 to 3.22 Å), 11.1 Co–Co (2.44 to 2.78 Å), 2.8 Co–In (2.84 Å) and 2.8 In–In (3.42 Å) bonds per nm², for the two new faces together.", "The slab's two sides differ, so its energy and stress are their means, and any pair of numbers is in the order of the terminations.", "The slab is bare and stoichiometric. A learned potential (PET-OMat) chose its cut and starting positions, from which r²SCAN relaxed it, with its middle held. A reconstruction may have been missed, and no other thickness was tried.", "The remaining notes are on the crystal's structure and ground state.", "Sm is calculated as trivalent, with its 4f electrons held in the core, so their moment and levels are left out. Its PAW file is pslibrary's, regenerated with an added f projector that was set by agreement with VASP.", "r²SCAN puts the magnetic metals Cr, Fe and Co too low in energy beside many of their compounds, so one that has been made can seem unstable, most of all where that element is among its competing phases.", "r²SCAN can give a metal moments that are too large, or that the real one lacks, and can choose the wrong order."], "caution": "The crystal's structure or ground state is in some doubt; see the notes after the results.", "structure": {"cell": {"a": 5.05, "b": 4.01, "c": 7.398}, "sites": [["Sm", "2e", 0.25, 0, 0.2942], ["Co", "2b", 0, 0.5, 0], ["Co", "2e", 0.25, 0, 0.9221], ["In", "2f", 0.25, 0.5, 0.656]], "relaxed_in": "r²SCAN", "starting_structure": "a calculated one from the Materials Project", "slab": {"atoms": 48, "thickness_A": 12.5, "surface_cell": {"a": 4.01, "b": 17.91, "gamma": 90.0}}}, "values": {"mean_surface_energy_J_per_m2": 1.39, "work_function_eV": [2.94, 4.17], "mean_tensile_surface_stress_averaged_over_directions_N_per_m": 1.7, "outer_atoms_move_out_from_slab_middle_A": [{"Sm": 0.08}, {"Co": -0.33}], "moment_within_spheres_of_topmost_atoms_μB": [{"Co": 1.63}, {"Co": 1.85}], "their_moment_within_spheres_in_the_crystal_μB": [{"Co": 1.93}, {"Co": 1.77}]}, "ground_state": {"method": "r²SCAN", "program": "our DFT code", "energy_above_hull_meV_per_atom": 43, "magnetic_order_without_4f_moments": "antiferromagnetic", "kind_of_order_is_decided_in_this_method": false}, "notes_on_the_results": {"notes": ["The remaining notes are on the crystal's structure and ground state.", "The magnetic order is undecided, since the lowest states are too close to rank with confidence."]}, "run_times": {"this_property": ["The learned potential PET-OMat, first guess at the structure, which DFT may not use (16 atoms): 8 s on 4 vCPUs (AMD EPYC).", "The learned potential PET-OMat, screening and relaxations of candidate slabs, 3 runs (at most 96 atoms): from 66 s (1 face) to 4.8 min (13 faces) on 16 vCPUs (AMD EPYC), summing to 7.7 min.", "Our DFT code, r²SCAN relaxation in a fixed cell, 4 runs (spin-polarised, cell with vacuum): from 60 s (16 atoms, 72 k-points, 4 steps) to 10 min (48 atoms, 27 k-points, 10 steps) on 16 vCPUs (AMD EPYC), summing to 19 min.", "Our DFT code, r²SCAN single point, 7 runs (spin-polarised): from 40 s (16 atoms, 770 k-points) to 10 min (48 atoms, 56 k-points, cell with vacuum) on 16 vCPUs (AMD EPYC), summing to 31 min.", "Together these used 15 vCPU-hours.", "These runs were for 4 cuts of its faces together."]}}